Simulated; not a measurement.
{"formula": "C12H36Br8N6O2Pd3", "space_group": "P-1", "property": "orbital make-up of the electronic states", "method": {"name": "r²SCAN+rVV10, with Löwdin's projections of the states", "program": "our DFT code", "known_error": "In our tests on 61 crystals, our DFT code and VASP agreed within 0.05 eV on a centre and 1 point on a share nine times in ten, but another choice of orbitals often changes a share by 10 to 60% of itself, and typically moves a centre by 0.1 eV, or by 0.3 for an early metal's d and 0.7 for a metal's p."}, "notes": ["Our DFT code projects the states on free atoms' orbitals, made orthogonal by Löwdin's method, and our own script averages over energy, so counts and shares are approximate.", "A shell's centre is the mean energy of the middle 80% of its filled states, over all its element's atoms, and its marks are the means around their 10% and 90% points. Its count includes its share of the bonds, so a formally empty shell has one too.", "What a shell has below the lowest energy that is counted, as in the 2s bands of N, O and F, is left out, so its count can be short.", "Energies are from the valence-band top, and states are counted down to −12 eV. A shell may have gaps between its marks, so its centre is a mean and needn't be a level. Weight in a distant band can pull a mark far out, and the centre too.", "The shares of the highest filled and the lowest empty state are means over any states that are degenerate with them. Those within 0.3 eV can differ, since a flatter band nearby can outweigh that state.", "The rest of the states lies in shells that aren't named, such as most elements' outer s, or in no orbital, as between the atoms. Most metals' empty p shells aren't projected on, so their neighbours' counts and shares take in part of that weight.", "These states are calculated without spin–orbit coupling, which would split Br 4p."], "caution": "The crystal's structure or ground state is in some doubt; see the notes after the results.", "values": {"filled_shells": {"N 2p": {"electrons_per_atom": 4.0, "centre_eV": -6.78, "lower_mark_eV": -9.4, "upper_mark_eV": -2.7}, "H 1s": {"electrons_per_atom": 0.6, "centre_eV": -6.1, "lower_mark_eV": -9.6, "upper_mark_eV": -2.7}, "Pd 4d": {"electrons_per_atom": 8.9, "centre_eV": -1.38, "lower_mark_eV": -4.0, "upper_mark_eV": -0.2}, "C 2p": {"electrons_per_atom": 2.9, "centre_eV": -5.26, "lower_mark_eV": -9.4, "upper_mark_eV": -2.5}, "O 2p": {"electrons_per_atom": 5.0, "centre_eV": -4.63, "lower_mark_eV": -8.0, "upper_mark_eV": -2.1}, "Br 4p": {"electrons_per_atom": 5.5, "centre_eV": -1.62, "lower_mark_eV": -3.4, "upper_mark_eV": -0.3}}, "shares_within_0.3_eV_of_the_valence_band_top_percent": {"Pd 4d": 54, "Br 4p": 39, "N 2p": 2, "C 2p": 1, "H 1s": 1, "the rest": 3}, "shares_within_0.3_eV_of_the_conduction_band_bottom_percent": {"Br 4p": 51, "Pd 4d": 41, "N 2p": 1, "H 1s": 1, "the rest": 5}, "shares_of_the_highest_filled_state_percent": {"Pd 4d": 58, "Br 4p": 30, "N 2p": 5, "the rest": 6}, "shares_of_the_lowest_empty_state_percent": {"Br 4p": 49, "Pd 4d": 42, "N 2p": 1, "H 1s": 1, "C 2p": 1, "the rest": 6}}, "structure": {"cell": {"a": 8.783, "b": 8.847, "c": 11.446, "alpha": 69.16, "beta": 75.57, "gamma": 60.2}, "sites": [["N", "2i", 0.123, 0.526, 0.6963], ["N", "2i", 0.3107, 0.9231, 0.6643], ["N", "2i", 0.4703, 0.3231, 0.8119], ["H", "2i", 0.0435, 0.7076, 0.4158], ["H", "2i", 0.0652, 0.334, 0.1797], ["H", "2i", 0.0355, 0.8724, 0.6495], ["H", "2i", 0.0391, 0.8757, 0.8018], ["H", "2i", 0.0591, 0.4469, 0.7246], ["H", "2i", 0.0767, 0.619, 0.6128], ["H", "2i", 0.116, 0.8306, 0.4204], ["H", "2i", 0.1173, 0.5713, 0.9809], ["H", "2i", 0.1644, 0.3748, 0.9424], ["H", "2i", 0.2163, 1.0216, 0.6032], ["H", "2i", 0.2932, 0.9714, 0.739], ["H", "2i", 0.356, 0.6879, 0.6302], ["H", "2i", 0.3446, 0.704, 0.8944], ["H", "2i", 0.4255, 0.393, 0.9761], ["H", "2i", 0.4053, 0.6872, 0.2144], ["H", "2i", 0.4332, 0.9027, 0.6188], ["H", "2i", 0.4641, 0.4071, 0.1982], ["H", "2i", 0.4894, 0.1984, 0.8707], ["Pd", "1a", 0, 0, 0], ["Pd", "2i", 0.3769, 0.3382, 0.6586], ["C", "2i", 0.0759, 0.6231, 0.7921], ["C", "2i", 0.1024, 0.793, 0.7353], ["C", "2i", 0.1766, 0.5009, 0.9076], ["C", "2i", 0.2958, 0.7489, 0.7084], ["C", "2i", 0.3704, 0.4577, 0.8849], ["C", "2i", 0.3957, 0.6283, 0.8242], ["O", "2i", 0.0171, 0.8013, 0.4535], ["Br", "2i", 0.1257, 0.7151, 0.1649], ["Br", "2i", 0.2831, 0.0133, 0.9466], ["Br", "2i", 0.2797, 0.349, 0.4709], ["Br", "2i", 0.3395, 0.9242, 0.3645]], "relaxed_in": "r²SCAN+rVV10", "starting_structure": "a measured one from the Crystallography Open Database"}, "ground_state": {"method": "r²SCAN+rVV10", "program": "our DFT code", "energy_above_hull_meV_per_atom": 95, "magnetic_order": "none"}, "notes_on_the_results": {"notes": ["The remaining notes are on the crystal's structure and ground state.", "In our tests on crystals of molecules, so narrow a gap in r²SCAN+rVV10 was typically 25 to 40% narrower than HSE06's."]}, "run_times": {"this_property": ["Our DFT code, r²SCAN+rVV10 single point with density of states (67 atoms, 48 k-points, 384-point k-mesh for the density of states): 4.1 min on 16 vCPUs (Intel Xeon)."]}}